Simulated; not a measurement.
{"formula": "Fe5Ge3O12", "space_group": "Fdd2", "property": "magnetic ground state among collinear orders", "method": {"name": "r²SCAN+U (U = 2.5 eV on Fe)", "program": "dft", "known_error": "On oxides and halides with a U in our tests, it told rightly whether a magnet has a net moment or is an antiferromagnet in 158 of 184, missed measured ordered moments by 0.3 μB on average, and gave an order to 10 of 11 that really have none. Its competing phases and elements may have used any of our builds. Put on one zero, their energies agreed within 0.13 meV per atom in nine of ten, but about one magnetic run in fifty ended in another state."}, "notes": ["The moments are spins alone, and a site's is that within a sphere whose radius is about 0.4 of its atom's shortest bond.", "A label such as Fe2 counts that element's sites, in the structure's order.", "In our tests on oxides, the gap in r²SCAN with a U missed measured ones by 0.5 eV on average, and was about as often too wide as too narrow.", "With a U, an order of the d orbitals can distort a crystal far more than it really does."], "caution": "Some of these results are doubtful; see the notes after them.", "structure": {"cell": {"a": 9.724, "b": 9.753, "c": 18.87}, "sites": [["Fe", "8a", 0, 0, 0], ["Fe", "8a", 0, 0, 0.2665], ["Fe", "8a", 0, 0, 0.5437], ["Fe", "16b", 0.0051, 0.2554, 0.146], ["Ge", "8a", 0, 0, 0.7705], ["Ge", "16b", 0.0459, 0.2018, 0.3962], ["O", "16b", 0.0776, 0.3613, 0.2266], ["O", "16b", 0.1016, 0.3656, 0.4187], ["O", "16b", 0.1093, 0.3748, 0.5754], ["O", "16b", 0.1126, 0.326, 0.0664], ["O", "16b", 0.1222, 0.1038, 0.4666], ["O", "16b", 0.1216, 0.3456, 0.8768]], "relaxed_in": "r²SCAN+U (U = 2.5 eV on Fe)", "starting_structure": "a calculated one from the Materials Project"}, "values": {"magnetic_order": "antiferromagnetic", "kind_of_order_is_decided_in_this_method": false, "net_moment_μB_per_formula_unit": 0.0, "site_moments_μB": {"Fe2": [3.48, -3.48], "Fe1": [3.45, -3.45], "Fe3": [3.47, -3.47], "Fe4": [3.97, -3.97], "O5": [0.07, -0.07], "O2": [0.11, -0.11], "O6": [0.1, -0.1], "O1": [0.12, -0.12], "O4": [0.13, -0.13]}, "list_of_orders": [{"order": "the ground state's order (spins opposed in none of the Fe1–Fe4 pairs at 3.08 Å, none of the Fe3–Fe4 pairs at 3.08 Å, all of the Fe2–Fe4 pairs at 3.42 Å and none at 3.45 Å)", "energy_meV_per_magnetic_atom": -16.2}, {"order": "spins opposed in none of the Fe1–Fe4 pairs at 3.08 Å, none of the Fe3–Fe4 pairs at 3.08 Å, half of the Fe2–Fe4 pairs at 3.42 Å and half at 3.45 Å", "energy_meV_per_magnetic_atom": -15.8}, {"order": "spins opposed in none of the Fe1–Fe4 pairs at 3.08 Å, none of the Fe3–Fe4 pairs at 3.08 Å, none of the Fe2–Fe4 pairs at 3.42 Å and all at 3.45 Å", "energy_meV_per_magnetic_atom": -15.5}, {"order": "spins opposed in all of the Fe1–Fe4 pairs at 3.08 Å, all of the Fe3–Fe4 pairs at 3.08 Å, all of the Fe2–Fe4 pairs at 3.42 Å and all at 3.45 Å", "energy_meV_per_magnetic_atom": -14.2}, {"order": "parallel spins", "energy_meV_per_magnetic_atom": 0}]}, "ground_state": {"method": "r²SCAN+U", "program": "dft", "energy_above_hull_meV_per_atom": 29}, "notes_on_the_results": {"notes": ["By their coarse meshes of k-points, the list's energies can be several meV off.", "The crystal's relaxation began in space group I-42d with 40 atoms in the primitive cell, and didn't keep that symmetry.", "The magnetic order is undecided, since the lowest states are too close to rank with confidence. One of them has a net moment of 4.0 μB per formula unit, and the values are for another. Spins are parallel out to 3.46 Å, and opposed in all of the Fe2–Fe3 pairs at 3.48 Å and in all of the Fe2–Fe4 pairs at 3.48 Å.", "This is the lowest state found from 87 collinear starts. The list's distances and energies, per Fe, are from rougher runs with fewer k-points, on the structure relaxed from parallel spins. With the two compared states relaxed and with the full k-points, this state lies 17.0 meV per Fe below parallel spins. The list leaves out further states, from −13.0 up.", "The electrons with a U may settle in several states, and this is the lowest that a search found in this cell. The orbitals with a U have less symmetry than the starting structure, and the atoms were free to follow."]}}